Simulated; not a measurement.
{"formula": "VOF3", "space_group": "P2_1/c", "property": "dielectric response", "method": {"name": "r²SCAN perturbation theory for the field, and r²SCAN+rVV10 finite displacements for the vibrations, at 0 K", "program": "dft", "known_error": "In our tests against measurements, in r²SCAN, electronic permittivities under 5, in transition metals' compounds, were typically 10% off (4 crystals), and static ones under 20 were 4% off (85, mostly measured at room temperature)."}, "notes": ["The indices and the reflectance, at normal incidence, hold well below the gap and above the vibrations, and the polarisability is by Clausius and Mossotti's relation. A single permittivity is a mean over directions, and the single index and the reflectance follow from the mean electronic permittivity. The principal indices are listed lowest first, and the birefringence is their spread.", "Tensors have x along a and y in the plane of a and b, and a Born tensor is that of the atom at its site's listed position, with a row for each direction of the field. An element's sites are numbered in the structure's order.", "The listed frequencies are harmonic, at Γ and transverse, with each degenerate set given once. Stability away from Γ wasn't calculated.", "The remaining notes are on the crystal's structure and ground state.", "In our tests on thirteen oxides of pentavalent V, the gap in r²SCAN was from 13% narrower than the measured one to 30% wider, and more often wider."], "values": {"static_permittivity": 4.8, "electronic_permittivity": 2.62, "ionic_permittivity": 2.18, "refractive_index": 1.62, "principal_refractive_indices": [1.595, 1.613, 1.644], "birefringence": 0.048, "reflectance_below_the_gap": 0.056, "electronic_polarisability_Å3_per_formula_unit": 5.29, "static_permittivity_tensor": [[3.7, 0, -0.13], [0, 4.34, 0], [-0.13, 0, 6.36]], "electronic_permittivity_tensor": [[2.55, 0, -0.03], [0, 2.6, 0], [-0.03, 0, 2.7]], "born_charges_e": [{"site": "V", "mean": 3.68, "tensor": [[3.47, 0.05, -0.22], [-0.03, 3.43, -0.27], [-0.18, 0.17, 4.14]]}, {"site": "O", "mean": -0.73, "tensor": [[-0.56, 0.43, -0.19], [0.4, -1.05, 0.33], [-0.17, 0.37, -0.57]]}, {"site": "F1", "mean": -1.05, "tensor": [[-0.69, 0.33, -0.48], [0.34, -0.86, 0.6], [-0.57, 0.63, -1.61]]}, {"site": "F2", "mean": -1.06, "tensor": [[-1.12, 0.12, 0.54], [0.11, -0.7, -0.49], [0.6, -0.4, -1.36]]}, {"site": "F3", "mean": -0.84, "tensor": [[-1.11, -0.57, 0.34], [-0.59, -0.82, 0.23], [0.32, 0.3, -0.61]]}], "infrared_active_frequencies_cm-1": [88, 89, 108, 120, 135, 147, 168, 191, 203, 229, 279, 287, 310, 314, 333, 336, 336, 400, 401, 502, 550, 655, 663, 751, 758, 1116, 1123], "permittivity_that_each_adds": [0.35, 0.06, 0.04, 0.15, 0.11, 0.01, 0.1, 0.0, 0.01, 0.08, 0.09, 0.05, 0.14, 0.0, 0.02, 0.0, 0.0, 0.06, 0.0, 0.41, 0.04, 0.19, 0.06, 0.1, 0.05, 0.02, 0.04], "other_optical_frequencies_cm-1": [47, 60, 85, 90, 126, 147, 149, 174, 198, 212, 217, 217, 224, 232, 241, 307, 330, 351, 357, 363, 415, 418, 537, 544, 646, 701, 758, 762, 1124, 1125], "highest_polar_longitudinal_frequency_cm-1": 1148}, "structure": {"cell": {"a": 5.484, "b": 4.991, "c": 9.255, "beta": 91.19}, "sites": [["V", "4e", 0.1745, 0.0836, 0.3758], ["O", "4e", 0.3029, 0.1664, 0.9406], ["F", "4e", 0.0478, 0.2066, 0.2102], ["F", "4e", 0.1537, 0.6365, 0.0458], ["F", "4e", 0.4105, 0.6105, 0.8146]], "relaxed_in": "r²SCAN+rVV10", "starting_structure": "a measured one from the Crystallography Open Database"}, "ground_state": {"method": "r²SCAN+rVV10", "program": "dft", "energy_above_hull_meV_per_atom": 0, "magnetic_order": "none"}, "notes_on_the_results": {"notes": ["Light that passes straight through the layers has indices of 1.613 and 1.642, which differ by 0.029.", "For a field straight across the layers the static permittivity is 3.70. Of the 2.18 that the ions add to the mean permittivity, 0.41 comes from the vibration at 502 cm⁻¹ (kinetic energy 69% F and 30% V), 0.35 from that at 88 cm⁻¹ (42% V, 35% F and 23% O) and 0.19 from that at 655 cm⁻¹ (80% F and 20% V). The polar vibrations' mean frequency, weighted by what each adds and taken over inverse squares, is 161 cm⁻¹.", "The lowest optical vibration's kinetic energy is 55% F, 26% V and 18% O, and the highest one's 76% O and 24% V.", "The structure's symmetry forbids piezoelectricity."]}, "run_times": {"this_property": ["r²SCAN+rVV10 finite-difference Γ-point phonons with their ground state (20 atoms, 36 k-points): 19 min on 16 vCPUs (AMD EPYC).", "r²SCAN DFPT permittivity and Born charges with their ground state (20 atoms, 36 k-points): 81 s on 16 vCPUs (AMD EPYC).", "Together these used 5.3 vCPU-hours."]}}